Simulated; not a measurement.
{"formula": "CaGe2VO6", "space_group": "C2/c", "property": "magnetic ground state among collinear orders", "method": {"name": "r²SCAN+U (U = 1 eV on V)", "program": "dft", "known_error": "On oxides and halides with a U in our tests, it told rightly whether a magnet has a net moment or is an antiferromagnet in 158 of 184, missed measured ordered moments by 0.3 μB on average, and gave an order to 10 of 11 that really have none. Its competing phases and elements may have used any of our builds. Put on one zero, their energies agreed within 0.13 meV per atom in nine of ten, but about one magnetic run in fifty ended in another state."}, "notes": ["The moments are spins alone, and a site's is that within a sphere whose radius is about 0.4 of its atom's shortest bond.", "In our tests on oxides, the gap in r²SCAN with a U missed measured ones by 0.5 eV on average, and was about as often too wide as too narrow."], "caution": "Some of these results are doubtful; see the notes after them.", "values": {"magnetic_order": "antiferromagnetic", "kind_of_order_is_decided_in_this_method": true, "net_moment_μB_per_formula_unit": 0.0, "site_moments_μB": {"V": [2.22, -2.22]}, "list_of_orders": [{"order": "the ground state's order (spins opposed in all of the V–V pairs at 3.17 Å, all at 5.92 Å and none at 6.83 Å)", "energy_meV_per_magnetic_atom": -51}, {"order": "spins opposed in all of the V–V pairs at 3.17 Å, half at 5.92 Å and half at 6.83 Å", "energy_meV_per_magnetic_atom": -50}, {"order": "spins opposed in all of the V–V pairs at 3.17 Å, none at 5.92 Å and all at 6.83 Å", "energy_meV_per_magnetic_atom": -49}, {"order": "spins opposed in half of the V–V pairs at 3.17 Å, all at 5.92 Å and half at 6.83 Å", "energy_meV_per_magnetic_atom": -26}, {"order": "parallel spins", "energy_meV_per_magnetic_atom": 0}]}, "structure": {"cell": {"a": 10.275, "b": 9.012, "c": 5.418, "beta": 104.23}, "sites": [["Ca", "4e", 0, 0.1965, 0.25], ["Ge", "8f", 0.2126, 0.0991, 0.7729], ["V", "4e", 0, 0.5854, 0.25], ["O", "8f", 0.1137, 0.4057, 0.1389], ["O", "8f", 0.134, 0.2604, 0.6514], ["O", "8f", 0.1415, 0.0333, 0.0239]], "relaxed_in": "r²SCAN+U (U = 1 eV on V)", "starting_structure": "a calculated one from the Materials Project"}, "ground_state": {"method": "r²SCAN+U", "program": "dft", "energy_above_hull_meV_per_atom": 62}, "notes_on_the_results": {"notes": ["By their coarse meshes of k-points, the list's energies can be several meV off.", "The crystal's relaxation began in space group P2_1/c with 40 atoms in the primitive cell, and ended within 0.03 Å of the higher symmetry of space group C2/c.", "Spins are opposed in all of the V–V pairs at 3.12 Å. The spins form alternating (001) layers, 2.6 Å apart.", "This is the lowest state found from 13 collinear starts. The list's distances and energies, per V, are from rougher runs with fewer k-points, on the structure relaxed from parallel spins. With the two compared states relaxed and with the full k-points, this state lies 60 meV per V below parallel spins. The list leaves out further states, from −26 up."]}}